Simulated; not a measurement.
{"formula": "Pd2AuBr6", "space_group": "C2/m", "property": "relaxed structure and formation energy", "method": {"name": "r²SCAN+rVV10", "program": "dft"}, "notes": ["A learned potential took the relaxation's first steps, and DFT finished it. No distortion of lower symmetry was looked for, except any that an order of spins or orbitals brings, so the crystal may be unstable against one.", "The values with spin–orbit coupling rest on a further run, with no atom moved and the spins started along c. All the others leave it out.", "The hull is built from a list of measured and predicted phases of these elements, in the same method. Most of those were relaxed by a learned potential and then loosely by DFT, which in a few left the potential's cell as it was.", "In our tests the cohesive energies of 22 transition metals missed by 0.4 eV per atom on average, and a compound carries its elements' errors in proportion.", "A label such as Br1 counts that element's sites, in the structure's order.", "The formation energy is relative to fcc Pd (ferromagnetic in r²SCAN+rVV10, unlike the real metal; the moments lower that metal by about 10 meV per Pd atom), fcc Au and solid Br₂.", "Our list of phases has no other structure of this formula, so none was compared.", "Its gap is called direct or indirect in the zone of the magnetic cell, which is twice as large as the crystal's primitive cell and folds its bands.", "Without a U, the gap in r²SCAN+rVV10 of a compound with moments on an open d shell can be several times too narrow.", "r²SCAN+rVV10 can choose the wrong magnetic order, or give one to a crystal that really has none."], "structure": {"cell": {"a": 7.724, "b": 12.911, "c": 6.285, "beta": 119.3}, "sites": [["Pd", "4e", 0.25, 0.25, 0], ["Au", "2c", 0, 0, 0.5], ["Br", "4g", 0, 0.1349, 0], ["Br", "8j", 0.2265, 0.3611, 0.3026]], "relaxed_in": "r²SCAN+rVV10", "before_relaxation": {"source": "a calculated one from the Alexandria database", "space_group": "C2/m", "cell": {"a": 8.041, "b": 13.113, "c": 6.688, "beta": 120.3}, "sites": [["Pd", "4e", 0.25, 0.25, 0], ["Au", "2c", 0, 0, 0.5], ["Br", "4g", 0, 0.141, 0], ["Br", "8j", 0.2344, 0.3621, 0.2887]]}}, "values": {"formation_energy_eV_per_atom": -0.235, "energy_above_hull_meV_per_atom": 84, "cohesive_energy_eV_per_atom": 2.63, "band_gap_eV": 0.21, "gap_is_direct": false, "least_direct_gap_eV": 0.29, "density_g_per_cm3": 5.4, "volume_Å3_per_atom": 30.36, "magnetic_order": "antiferromagnetic", "kind_of_order_is_decided_in_this_method": true, "net_moment_μB_per_formula_unit": 0.0, "formation_energy_with_spin_orbit_eV_per_atom": -0.229, "band_gap_with_spin_orbit_eV": 0.18, "dimensions_of_bonding": 3, "is_polar": false, "nearest_neighbours_Å": {"Pd–Br": 2.44, "Au–Br": 2.58}, "neighbours": {"Pd": "4 Br (2 at 2.44 and 2 at 2.46 Å) [PdBr₄ square]", "Au": "4 Br at 2.58 Å [AuBr₄ square]", "Br1": "2 Pd at 2.44 Å (105° apart)", "Br2": "1 Pd at 2.46 Å and 1 Au at 2.58 Å (Pd–Br–Au 115°)"}, "shortest_distances_of_other_pairs_Å": {"Pd–Pd": 3.86}, "lowest_mixture_of_other_formulas": [{"formula": "Pd3Br8", "space_group": "P4_32_12", "share_of_atoms": 0.815, "formation_energy_eV_per_atom": -0.371, "structure_is_by_analogy": true}, {"formula": "AuBr3", "space_group": "P2_1/c", "share_of_atoms": 0.099, "formation_energy_eV_per_atom": -0.172, "structure_is_from": "the Materials Project"}, {"formula": "Au", "share_of_atoms": 0.086}], "energy_above_that_mixture_meV_per_atom": 84}, "notes_on_the_results": {"notes": ["Through its 4 Br, Pd shares corners with 2 Pd (Pd–Br–Pd 105°) and 2 Au. Through its 4 Br, Au shares corners with 4 Pd.", "Spin–orbit coupling changes the gap by at most a third, and on average narrows the direct gaps by under a third of the least one, so the bands are taken not to be inverted by it."], "on_the_method": {"known_error": "On compounds with a large volume per atom in our tests, it missed measured formation enthalpies by 0.06 eV per atom and volumes by 1.7% on average. Its competing phases and elements may have used any of our builds. Put on one zero, their energies agreed within 0.13 meV per atom in nine of ten, but about one magnetic run in fifty ended in another state."}}, "run_times": {"relaxation_and_ground_state": ["The learned potential PET-MAD, first guess at the structure, which DFT may not use (9 atoms): 12 s on 4 vCPUs (Intel Xeon).", "r²SCAN+rVV10 single point, 3 runs (9 atoms): from 14 s (80 k-points, light settings) to 23 s (72 k-points, spin-polarised, light settings) on 4 vCPUs (Intel Xeon), summing to 54 s.", "r²SCAN+rVV10 single point, 14 runs (spin-polarised): from 5 s (9 atoms, 80 k-points, light settings) to 57 s (18 atoms, 196 k-points) on 16 vCPUs (Intel Xeon), summing to 3.6 min.", "r²SCAN+rVV10 relaxation (9 atoms, 135 k-points, spin-polarised, 6 steps): 22 s on 16 vCPUs (Intel Xeon).", "r²SCAN+rVV10 single point with band energies, 4 runs (18 atoms, spin-polarised): from 23 s (24 k-points, bands at 12 k-points) to 90 s (196 k-points, bands at 30 k-points) on 16 vCPUs (Intel Xeon), summing to 4.1 min.", "r²SCAN+rVV10+SOC single point with band energies, 2 runs (18 atoms, 24 k-points): 37 s (bands at 12 k-points) and 50 s (with a search for the band edges over many further k-points) on 16 vCPUs (Intel Xeon).", "Together these used 2.6 vCPU-hours."]}}